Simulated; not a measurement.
{"series": "Capture at the (0/-1) level of v_Hf in Hf₀.₅Zr₀.₅O₂ in hafnia's polar orthorhombic form, with Hf and Zr in alternate (001) planes, alone and with a neighbouring defect", "what_changes": "the neighbour", "about": "These values are gathered from the members' own records, and the series may have further members that aren't given here. A pair of members is compared in the methods that have both. The methods disagree on it if two put it in opposite orders, each by more than any stated margin, and it's otherwise too close to tell if one is within that margin. Signs are counted likewise. A percentage is null where the mean size is within the margin. Agreement between methods doesn't show that they're right.", "quantities": [{"quantity": "the level above the valence band, in eV", "methods_and_checks": ["DFT, in supercells of 120 to 224 sites, with the screened hybrid HSE06, r²SCAN with 1/ε∞ of exact exchange (DD-r²SCAN), the middle-range hybrid HISS and plain r²SCAN. Each has its own band edges and its own curves, along the line between the two charges' minima. A small v is a vacancy. HSE06's levels passed their lab check, missing 55 measured ones, mostly in Si, Ge and GaN, by 0.13 eV on average (10% of the gap), while HISS's and r²SCAN's failed it. HSE06's differences within a host missed by 0.14 eV, nearly their own mean size, its only three in oxides were about 0.4 eV too shallow, and no gate oxide or silicon nitride was checked."], "members": [{"member": "v_Hf", "note": "Its own record has further notes.", "HSE06": 1.57, "DD-r²SCAN": 1.76, "HISS": 2.09, "r²SCAN": 0.68}, {"member": "v_Hf–v_O", "note": "It lies on site 2 of O's 4 kinds (2 Hf and 1 Zr at a mean 2.11 Å in the crystal). -1 is never the stable charge. Its own record has further notes.", "HSE06": 1.68, "DD-r²SCAN": 1.82, "HISS": 2.22, "r²SCAN": 0.63}, {"member": "v_Hf–H_i", "HSE06": 1.65, "DD-r²SCAN": 1.98, "HISS": 2.15, "r²SCAN": 0.87}, {"member": "F_O–v_Hf", "note": "It lies on site 1 of O's 4 kinds (1 Hf and 2 Zr at a mean 2.11 Å in the crystal). -1 is never the stable charge.", "HSE06": 1.76, "DD-r²SCAN": 2.1, "HISS": 2.27, "r²SCAN": 0.97}, {"member": "Si_Hf–v_Hf", "note": "Its own record has further notes.", "HSE06": 1.77, "DD-r²SCAN": 1.96, "HISS": 2.29}, {"member": "Ta_Hf–v_Hf", "HSE06": 1.76, "DD-r²SCAN": 2.11, "HISS": 2.28, "r²SCAN": 0.97}]}, {"quantity": "the mean of the two charges' relaxation energies, in eV", "methods_and_checks": ["DFT, in supercells of 120 to 224 sites, with the screened hybrid HSE06, r²SCAN with 1/ε∞ of exact exchange (DD-r²SCAN), the middle-range hybrid HISS and plain r²SCAN. Each has its own band edges and its own curves, along the line between the two charges' minima. A small v is a vacancy. These missed their lab check: 20 in HSE06, mostly in GaN, were too large by 0.17 eV on average (53% of their mean), as an offset and not a factor, though changes within a host were good to 28%."], "members": [{"member": "v_Hf", "note": "Its own record has further notes.", "HSE06": 3.19, "DD-r²SCAN": 3.35, "HISS": 3.72, "r²SCAN": 2.55}, {"member": "v_Hf–v_O", "note": "It lies on site 2 of O's 4 kinds (2 Hf and 1 Zr at a mean 2.11 Å in the crystal). -1 is never the stable charge. Its own record has further notes. r²SCAN's rests on an extended curve.", "HSE06": 3.17, "DD-r²SCAN": 3.32, "HISS": 3.82, "r²SCAN": 2.54}, {"member": "v_Hf–H_i", "note": "r²SCAN's rests on an extended curve.", "HSE06": 1.51, "DD-r²SCAN": 1.55, "HISS": 1.65, "r²SCAN": 1.23}, {"member": "F_O–v_Hf", "note": "It lies on site 1 of O's 4 kinds (1 Hf and 2 Zr at a mean 2.11 Å in the crystal). -1 is never the stable charge. r²SCAN's rests on an extended curve.", "HSE06": 1.55, "DD-r²SCAN": 1.59, "HISS": 1.68, "r²SCAN": 1.28}, {"member": "Si_Hf–v_Hf", "note": "Its own record has further notes. HSE06's, DD-r²SCAN's, HISS's and r²SCAN's rest on an extended curve.", "HSE06": 3.5, "DD-r²SCAN": 3.64, "HISS": 4.14, "r²SCAN": 2.76}, {"member": "Ta_Hf–v_Hf", "note": "r²SCAN's rests on an extended curve.", "HSE06": 1.54, "DD-r²SCAN": 1.58, "HISS": 1.67, "r²SCAN": 1.27}], "agreement": {"margin": 0.03, "all methods": {"on_each_member's_sign": {"agree": 6, "disagree": 0}, "on_each_pair's_order": {"agree": 11, "disagree": 0, "too_close_to_tell": 4}}, "DD-r²SCAN against HSE06": {"on_each_member's_sign": {"agree": 6, "disagree": 0}, "on_each_pair's_order": {"agree": 12, "disagree": 0, "too_close_to_tell": 3}, "mean_difference": 0.095, "mean_absolute_difference_as_percent_of_the_mean_size": 3.9, "mean_absolute_difference_in_changes_between_members_as_percent_of_their_mean_size": 6.2}, "HISS against HSE06": {"on_each_member's_sign": {"agree": 6, "disagree": 0}, "on_each_pair's_order": {"agree": 11, "disagree": 0, "too_close_to_tell": 4}, "mean_difference": 0.37, "mean_absolute_difference_as_percent_of_the_mean_size": 15.4, "mean_absolute_difference_in_changes_between_members_as_percent_of_their_mean_size": 27.4}, "r²SCAN against HSE06": {"on_each_member's_sign": {"agree": 6, "disagree": 0}, "on_each_pair's_order": {"agree": 12, "disagree": 0, "too_close_to_tell": 3}, "mean_difference": -0.472, "mean_absolute_difference_as_percent_of_the_mean_size": 19.6, "mean_absolute_difference_in_changes_between_members_as_percent_of_their_mean_size": 23.1}}}, {"quantity": "the classical barrier to capturing an electron, in eV, where the level is in the gap and the curves give one under 2.5", "methods_and_checks": ["DFT, in supercells of 120 to 224 sites, with the screened hybrid HSE06, r²SCAN with 1/ε∞ of exact exchange (DD-r²SCAN), the middle-range hybrid HISS and plain r²SCAN. Each has its own band edges and its own curves, along the line between the two charges' minima. A small v is a vacancy. These missed their lab check: half of 16 in HSE06 were 0.12 to 2.3 eV where the measured activation energy is under 0.09, so a high one doesn't show that the real capture is slow."], "members": [{"member": "v_Hf", "note": "Its own record has further notes. HSE06's, DD-r²SCAN's, HISS's and r²SCAN's rest on an extended curve.", "HSE06": 0.02, "DD-r²SCAN": 0.0, "HISS": 0.04, "r²SCAN": 0.0}, {"member": "v_Hf–v_O", "note": "It lies on site 2 of O's 4 kinds (2 Hf and 1 Zr at a mean 2.11 Å in the crystal). -1 is never the stable charge. Its own record has further notes. HSE06's, DD-r²SCAN's and HISS's rest on an extended curve.", "HSE06": 0.0, "DD-r²SCAN": 0.01, "HISS": 0.01}, {"member": "v_Hf–H_i"}, {"member": "F_O–v_Hf", "note": "It lies on site 1 of O's 4 kinds (1 Hf and 2 Zr at a mean 2.11 Å in the crystal). -1 is never the stable charge."}, {"member": "Si_Hf–v_Hf", "note": "Its own record has further notes. HSE06's, DD-r²SCAN's, HISS's and r²SCAN's rest on an extended curve.", "HSE06": 0.04, "DD-r²SCAN": 0.01, "HISS": 0.07, "r²SCAN": 0.01}, {"member": "Ta_Hf–v_Hf"}]}, {"quantity": "the classical barrier to capturing a hole, in eV, where the level is in the gap and the curves give one under 2.5", "methods_and_checks": ["DFT, in supercells of 120 to 224 sites, with the screened hybrid HSE06, r²SCAN with 1/ε∞ of exact exchange (DD-r²SCAN), the middle-range hybrid HISS and plain r²SCAN. Each has its own band edges and its own curves, along the line between the two charges' minima. A small v is a vacancy. These missed their lab check: half of 16 in HSE06 were 0.12 to 2.3 eV where the measured activation energy is under 0.09, so a high one doesn't show that the real capture is slow."], "members": [{"member": "v_Hf", "note": "Its own record has further notes."}, {"member": "v_Hf–v_O", "note": "It lies on site 2 of O's 4 kinds (2 Hf and 1 Zr at a mean 2.11 Å in the crystal). -1 is never the stable charge. Its own record has further notes."}, {"member": "v_Hf–H_i", "note": "HSE06's, DD-r²SCAN's, HISS's and r²SCAN's rest on an extended curve.", "HSE06": 0.01, "DD-r²SCAN": 0.05, "HISS": 0.05, "r²SCAN": 0.01}, {"member": "F_O–v_Hf", "note": "It lies on site 1 of O's 4 kinds (1 Hf and 2 Zr at a mean 2.11 Å in the crystal). -1 is never the stable charge. HSE06's, DD-r²SCAN's, HISS's and r²SCAN's rest on an extended curve.", "HSE06": 0.01, "DD-r²SCAN": 0.06, "HISS": 0.06, "r²SCAN": 0.01}, {"member": "Si_Hf–v_Hf", "note": "Its own record has further notes."}, {"member": "Ta_Hf–v_Hf", "note": "HSE06's, DD-r²SCAN's, HISS's and r²SCAN's rest on an extended curve.", "HSE06": 0.02, "DD-r²SCAN": 0.07, "HISS": 0.07, "r²SCAN": 0.01}]}]}